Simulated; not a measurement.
{"formula": "Li2B4O7", "space_group": "I4_1cd", "property": "electronic permittivity and Born charges", "method": {"name": "HSE06 perturbation theory, with the ions held, on the structure from r²SCAN", "program": "dft", "known_error": "In our tests of HSE06 on 19 crystals without moments, the electronic permittivity was typically 2% from the measured one, and at worst 35% too low."}, "notes": ["The indices and the reflectance, at normal incidence, hold well below the gap and above the vibrations, and the polarisability is by Clausius and Mossotti's relation. A single permittivity is a mean over directions, and the single index and the reflectance follow from the mean electronic permittivity. The principal indices are listed lowest first, and the birefringence is their spread.", "Tensors have x along a and y in the plane of a and b, and a Born tensor is that of the atom at its site's listed position, with a row for each direction of the field. An element's sites are numbered in the structure's order.", "The structure's stability wasn't tested in HSE06.", "The remaining notes are on the crystal's structure and ground state.", "The gap in r²SCAN is typically 20 to 30% too narrow, by our tests."], "caution": "The crystal's structure or ground state is in some doubt; see the notes after the results.", "values": {"electronic_permittivity": 2.47, "refractive_index": 1.57, "principal_refractive_indices": [1.534, 1.589, 1.589], "birefringence": 0.055, "reflectance_below_the_gap": 0.049, "electronic_polarisability_Å3_per_formula_unit": 9.15, "electronic_permittivity_tensor": [[2.53, 0, 0], [0, 2.53, 0], [0, 0, 2.35]], "born_charges_e": [{"site": "Li", "mean": 1.12, "tensor": [[1.1, -0.06, 0.04], [-0.01, 1.18, 0.04], [-0.01, 0, 1.09]]}, {"site": "B1", "mean": 2.36, "tensor": [[2.4, -0.1, -0.02], [0.29, 2.54, -0.29], [-0.21, -0.23, 2.14]]}, {"site": "B2", "mean": 2.05, "tensor": [[2.3, 0.06, 0.09], [-0.13, 2.38, -0.95], [0.24, -0.96, 1.46]]}, {"site": "O1", "mean": -1.57, "tensor": [[-1.27, 0.22, 0], [0.41, -1.96, 0], [0, 0, -1.49]]}, {"site": "O2", "mean": -1.56, "tensor": [[-1.91, -0.17, 0.3], [-0.37, -1.47, 0.5], [0.38, 0.43, -1.31]]}, {"site": "O3", "mean": -1.57, "tensor": [[-1.95, 0.12, -0.61], [0.13, -1.51, 0.1], [-0.61, 0.08, -1.25]]}, {"site": "O4", "mean": -1.62, "tensor": [[-1.32, 0, -0.02], [-0.03, -2.14, 0.88], [0.01, 0.89, -1.4]]}]}, "measured": ["Measured: refractive index 1.5968 (at 1100 nm, in the basal plane, 293 K).", "Measured: refractive index 1.612 (at 589 nm, middle principal value).", "Measured: size of the birefringence 0.055 (at 1014 nm)."], "structure": {"cell": {"a": 9.443, "c": 10.471}, "sites": [["Li", "16b", 0.1569, 0.1727, 0], ["B", "16b", 0.0521, 0.1128, 0.7409], ["B", "16b", 0.0853, 0.3317, 0.6093], ["O", "8a", 0, 0, 0.1613], ["O", "16b", 0.058, 0.3438, 0.089], ["O", "16b", 0.0689, 0.1778, 0.3134], ["O", "16b", 0.1362, 0.2193, 0.6753]], "relaxed_in": "r²SCAN", "starting_structure": "a measured one from the Crystallography Open Database"}, "ground_state": {"method": "r²SCAN", "program": "dft", "energy_above_hull_meV_per_atom": 1, "magnetic_order": "none"}, "notes_on_the_results": {"notes": ["The remaining notes are on the crystal's structure and ground state.", "Learned potentials relaxed some other structures of this formula and put them higher, and DFT didn't calculate them, so one may still be lower."]}, "run_times": {"this_property": ["HSE06 single point (52 atoms, 2×2×2 k-mesh): 33 s on 16 vCPUs (Intel Xeon).", "HSE06 DFPT permittivity and Born charges with their ground state (52 atoms, 2×2×2 k-mesh, further k-points of its own for the field's response): 93 s on 16 vCPUs (Intel Xeon).", "Together these used 34 vCPU-minutes."]}}